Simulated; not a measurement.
{"formula": "NiPdRhS4", "space_group": "Imma", "property": "relaxed structure and formation energy", "method": {"name": "r²SCAN", "program": "dft", "known_error": "On compounds other than oxides and halides in our tests, it missed measured formation enthalpies by 0.06 eV per atom and volumes by 1.6% on average. Its competing phases and elements may have used any of our builds. Put on one zero, their energies agreed within 0.13 meV per atom in nine of ten, but about one magnetic run in fifty ended in another state."}, "notes": ["A learned potential took the relaxation's first steps, and DFT finished it. No distortion of lower symmetry was looked for, except any that an order of spins or orbitals brings, so the crystal may be unstable against one.", "The hull is built from a list of measured and predicted phases of these elements, in the same method. Most of those were relaxed by a learned potential and then loosely by DFT, which in a few left the potential's cell as it was.", "In our tests the cohesive energies of 22 transition metals missed by 0.4 eV per atom on average, and a compound carries its elements' errors in proportion.", "The states at the Fermi level are averaged over about 0.1 eV.", "A label such as S1 counts that element's sites, in the structure's order.", "Our list of phases has no other structure of this formula, so none was compared."], "structure": {"cell": {"a": 6.865, "b": 6.941, "c": 9.794}, "sites": [["Ni", "4c", 0.25, 0.25, 0.25], ["Pd", "4e", 0, 0.25, 0.6256], ["Rh", "4a", 0, 0, 0], ["S", "8h", 0, 0.0288, 0.2404], ["S", "8i", 0.229, 0.25, 0.0175]], "relaxed_in": "r²SCAN", "before_relaxation": {"source": "a calculated one from the Alexandria database", "space_group": "Imma", "cell": {"a": 6.927, "b": 7.003, "c": 9.839}, "sites": [["Ni", "4c", 0.25, 0.25, 0.25], ["Pd", "4e", 0, 0.25, 0.6257], ["Rh", "4a", 0, 0, 0], ["S", "8h", 0, 0.0305, 0.2409], ["S", "8i", 0.2277, 0.25, 0.0174]]}}, "values": {"formation_energy_eV_per_atom": -0.487, "energy_above_hull_meV_per_atom": 39, "cohesive_energy_eV_per_atom": 4.2, "band_gap_eV": 0.0, "states_at_fermi_level_per_eV_per_atom": 0.47, "unenhanced_sommerfeld_coefficient_mJ_per_K2_per_mol_of_atoms": 1.11, "density_g_per_cm3": 5.64, "volume_Å3_per_atom": 16.67, "magnetic_order": "none", "dimensions_of_bonding": 3, "is_polar": false, "nearest_neighbours_Å": {"Ni–S": 2.28, "Pd–S": 2.33, "Rh–S": 2.35}, "neighbours": {"Ni": "6 S (2 at 2.28 and 4 at 2.30 Å) [NiS₆ octahedron, angles 84 to 96°]", "Pd": "4 S (2 at 2.33 and 2 at 2.34 Å) [PdS₄ tetrahedron]", "Rh": "6 S (4 at 2.35 and 2 at 2.36 Å) [RhS₆ octahedron, angles 82 to 98°]", "S1": "2 Ni at 2.30 Å, 1 Pd at 2.34 Å and 1 Rh at 2.36 Å", "S2": "1 Ni at 2.28 Å, 1 Pd at 2.33 Å and 2 Rh at 2.35 Å"}, "shortest_distances_of_other_pairs_Å": {"Ni–Ni": 3.43, "Ni–Rh": 3.46, "Rh–Rh": 3.47}, "lowest_mixture_of_other_formulas": [{"formula": "NiPd3S4", "space_group": "P4_2/m", "share_of_atoms": 0.381, "formation_energy_eV_per_atom": -0.482, "structure_is_from": "our own calculations"}, {"formula": "RhS2", "space_group": "Pnma", "share_of_atoms": 0.238, "formation_energy_eV_per_atom": -0.568, "structure_is_by_analogy": true}, {"formula": "Ni3S4", "space_group": "Fd-3m", "share_of_atoms": 0.222, "formation_energy_eV_per_atom": -0.484, "structure_is_from": "the Materials Project"}, {"formula": "Rh2S3", "space_group": "Pbcn", "share_of_atoms": 0.159, "formation_energy_eV_per_atom": -0.626, "structure_is_from": "the Materials Project"}], "energy_above_that_mixture_meV_per_atom": 39}, "notes_on_the_results": {"notes": ["Through its 6 S, Ni shares edges with 2 Ni and 4 Rh, and corners with 6 Pd. Through its 4 S, Pd shares corners with 6 Ni and 6 Rh. Through its 6 S, Rh shares edges with 4 Ni and 2 Rh, and corners with 6 Pd.", "The formation energy is relative to ferromagnetic fcc Ni, fcc Pd (ferromagnetic in r²SCAN, unlike the real metal; the moments lower that metal by about 10 meV per Pd atom), fcc Rh and orthorhombic S₈.", "No lower state came from starting with parallel or opposed spins."]}, "run_times": {"relaxation_and_ground_state": ["The learned potential PET-OMat, first guess at the structure, which DFT may not use (14 atoms): 18 s on 4 vCPUs (AMD EPYC).", "r²SCAN single point, 8 runs (14 atoms): from 9 s (5×5×5 k-mesh, light settings) to 26 s (5×5×5 k-mesh, spin-polarised, light settings) on 4 vCPUs (AMD EPYC), summing to 1.9 min.", "r²SCAN single point, 6 runs: from 10 s (14 atoms, 5×5×5 k-mesh, spin-polarised, light settings) to 34 s (28 atoms, 72 k-points, spin-polarised, light settings) on 16 vCPUs (AMD EPYC), summing to 2.1 min.", "r²SCAN relaxation (14 atoms, 192 k-points, 5 steps): 13 s on 16 vCPUs (AMD EPYC).", "r²SCAN single point with band energies (14 atoms, 192 k-points, bands at 176 k-points): 16 s on 16 vCPUs (AMD EPYC).", "Together these used 50 vCPU-minutes."]}}